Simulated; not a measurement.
{"formula": "CdSbO2Cl", "space_group": "P2_1/m", "property": "electric field gradients and quadrupole couplings", "method": {"name": "r²SCAN", "program": "dft", "known_error": "In our tests on 74 crystals, 83 quadrupole couplings of various elements lay typically 10% from the measured ones, and within 25% four times in five, though small ones can be far off."}, "notes": ["The gradients are for atoms at rest. Vzz is the tensor's principal value of largest size. A coupling is the size of eQVzz/h, for the isotope's tabulated quadrupole moment Q (Stone, IAEA, INDC(NDS)-0833, 2021). A site's number counts its element's sites in the structure's order.", "Spin–orbit coupling is left out, which can move the gradients at and beside Sb. In our tests it moved some heavy elements' by next to nothing, and Bi's in Bi₂Se₃ by over half.", "The remaining notes are on the crystal's structure and ground state.", "The gap in r²SCAN is typically 20 to 30% too narrow, by our tests."], "values": {"sites": {"Cd": {"Vzz_1e21_V_per_m2": 7.64, "asymmetry": 0.43}, "Sb": {"Vzz_1e21_V_per_m2": -34.4, "asymmetry": 0.33, "isotope": "121Sb", "quadrupole_coupling_size_MHz": 452, "highest_NQR_line_MHz": 133}, "O1": {"Vzz_1e21_V_per_m2": -5.45, "asymmetry": 0.3, "isotope": "17O", "quadrupole_coupling_size_MHz": 3.37, "highest_NQR_line_MHz": 0.995}, "O2": {"Vzz_1e21_V_per_m2": 5.56, "asymmetry": 0.3, "isotope": "17O", "quadrupole_coupling_size_MHz": 3.44, "highest_NQR_line_MHz": 1.02}, "Cl": {"Vzz_1e21_V_per_m2": 5.91, "asymmetry": 0.23, "Vzz_axis": "at 12° to its shortest bond (to Cd)", "isotope": "35Cl", "quadrupole_coupling_size_MHz": 11.7, "highest_NQR_line_MHz": 5.9}}}, "structure": {"cell": {"a": 6.164, "b": 3.975, "c": 7.629, "beta": 103.84}, "sites": [["Cd", "2e", 0.1863, 0.25, 0.4311], ["Sb", "2e", 0.1722, 0.25, 0.9084], ["O", "2e", 0.9599, 0.25, 0.084], ["O", "2e", 0.9859, 0.25, 0.6564], ["Cl", "2e", 0.5547, 0.25, 0.3276]], "relaxed_in": "r²SCAN", "starting_structure": "a calculated one, made by putting other elements into a structure from the Materials Project or the Crystallography Open Database and relaxing it with the learned potential PET-OMat"}, "ground_state": {"method": "r²SCAN", "program": "dft", "energy_above_hull_meV_per_atom": 0, "magnetic_order": "none"}, "notes_on_the_results": {"notes": ["By Löwdin's projections, Cl's p orbital along the axis of Vzz holds 1.84 electrons, and the two across it 1.91 each on average. These counts move charge from anions to cations, so they compare only between sites with like neighbours, and to about 0.03 electron. In our tests an imbalance of under 0.2 electron followed the gradient poorly."]}, "run_times": {"this_property": ["r²SCAN single point with electric field gradients (10 atoms, 200 k-points): 9 s on 4 vCPUs (AMD EPYC).", "r²SCAN single point (10 atoms, 200 k-points): 11 s on 4 vCPUs (AMD EPYC).", "Together these used 80 vCPU-seconds."]}}